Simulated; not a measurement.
{"formula": "NaBaPdH3", "space_group": "P6_3/mmc", "property": "point defect", "of": {"defect": "H vacancy"}, "method": {"name": "r²SCAN supercell at one k-point, searched from several starting structures in PBEsol, corrected for its size, and set against HSE06's band edges", "program": "VASP 6.6.1, with our DFT code for the band edges and the permittivity, and pydefect 0.10.1 for the correction"}, "notes": ["Charges from +3 to −1 were calculated, in a supercell of 72 atoms whose images lie 10.5 Å apart. There, at one mean-value k-point, away from Γ, VASP relaxed nine defect structures with PBEsol, and then, with r²SCAN, the best at each charge that the defect held. A relaxation stops, often at its first step in the second functional, once it is predicted to gain under 4 meV more in the first or 8 meV in the second, and that gain is counted. One that runs out of steps may have up to 50 meV left. The size correction (after Kumagai and Oba) uses a static permittivity of 12.8 to 17.0 by axis.", "The remaining notes are on the crystal's structure and ground state.", "The gap in r²SCAN is typically 20 to 30% too narrow, by our tests."], "caution": "Some of these results are doubtful; see the notes after them.", "structure": {"cell": {"a": 6.066, "c": 6.055}, "sites": [["Na", "2a", 0, 0, 0], ["Ba", "2c", "1/3", "2/3", 0.25], ["Pd", "2d", "1/3", "2/3", 0.75], ["H", "6h", 0.8312, 0.6624, 0.25]], "relaxed_in": "r²SCAN", "starting_structure": "a measured one from the Crystallography Open Database"}, "values": {"host_band_gap_eV": 2.34, "stable_charges": [1, 0, -1], "transition_levels": [{"charges": "+1/0", "above_valence_band_eV": 1.32, "below_conduction_band_eV": 1.02}, {"charges": "0/-1", "above_valence_band_eV": 1.86, "below_conduction_band_eV": 0.48}], "formation_energy_with_fermi_level_at_valence_band_top_eV": {"+3": -0.23, "+1": -0.76, "0": 0.57, "-1": 2.43}, "formation_energy_with_fermi_level_in_mid_gap_eV": 0.42, "growth_for_these_energies": {"chemical_potentials_from_elements_at_0_K_eV": {"H": -0.54}, "in_equilibrium_with": ["solid Ba₂PdH₄ from the Materials Project", "solid BaPd₂ from the Materials Project", "solid NaH from the Materials Project"]}, "unpaired_electrons": {"+1": 0, "0": 1, "-1": 0}, "capture_of_a_carrier": {"charge_before": 0, "captures": "hole", "zero_phonon_line_eV": 1.32, "relaxation_energy_eV": 0.51, "mean_phonon_energy_meV": 45, "huang_rhys_factor": 11.3, "classical_barrier_to_nonradiative_capture_eV": 0.32, "emission_peak_if_radiative_eV": 0.81, "emission_width_at_300_K_eV": 0.43}}, "ground_state": {"method": "r²SCAN", "program": "our DFT code", "energy_above_hull_meV_per_atom": 0, "magnetic_order": "none"}, "notes_on_the_results": {"notes": ["Aligned by the mean electrostatic potential, HSE06's valence-band top lies 0.44 eV below r²SCAN's, and its conduction-band bottom 0.12 eV above r²SCAN's, whose gap is 1.78 eV with the supercell's settings. Unless it is said below, a deep level stays put while those edges move, so its depth changes by that edge's shift.", "At a charge of +1, its nearest Pd (at first 1.73 Å away) moves about 0.4 Å outwards. At a charge of 0, with one unpaired electron and 53% of the atoms' spin on one Pd and four Ba, its nearest Pd (at first 1.73 Å away) moves about 0.3 Å outwards. At a charge of −1, its nearest Pd (at first 1.73 Å away) moves about 0.1 Å inwards.", "By these energies the crystal can't form from H₂ at 1000 K and 1 bar (−0.71 eV for H), so the growth that needs the least of that gas is taken, whether or not it is the best.", "At a charge of 0 the defect can capture a hole from the valence-band top, which frees 1.32 eV. The atoms then move, by 3.6 amu^½ Å in mass-weighted distance, and give 0.51 eV to phonons, so the emission peaks at 0.81 eV. Of that relaxation, 0.21 eV is the correction for the cell's size, mostly for the ions' polarisation beyond it. The motion and its forces are only those within the cell. By the forces that set off that motion, the phonons' mean energy is 45 meV, and so the Huang–Rhys factor is 11. That makes the band 0.36 eV wide at half its height in the cold, and 0.43 eV at 300 K. The two states' parabolas cross 0.32 eV up, which is the classical barrier to capture without light. Any error in HSE06's gap passes into these energies. Stiff modes rule the phonons' mean energy, so the Huang–Rhys factor is a lower bound. In our tests in GaN, this method's emission peaks were 0.15 to 0.9 eV too low.", "With the Fermi level less than 0.76 eV above the valence-band top its energy is below zero, so it would form until it had pushed the Fermi level back.", "At a charge of +3, where it isn't stable, the last carriers may be the band's own, which only so small a cell holds near the defect."], "on_the_method": {"known_error": "This sort of defect wasn't checked systematically, but donors' levels deeper than 0.1 eV were 0.4 eV from measured ones on average, and anion vacancies' 0.6 eV; formation energies were 0.5 eV off for Schottky and Frenkel pairs, nearly all in halides, and a like calculation of neutral oxygen vacancies was 0.8 eV off."}}, "run_times": {"this_property": ["Our DFT code, r²SCAN single point (12 atoms, 4×4×4 k-mesh): 4 s on 4 vCPUs (AMD EPYC).", "Our DFT code, HSE06 single point with band energies (12 atoms, 4×4×4 k-mesh, bands at 4 k-points): 53 s on 16 vCPUs (Intel Xeon).", "Our DFT code, r²SCAN single point with band energies (12 atoms, 5×5×5 k-mesh, bands at 4 k-points): 11 s on 4 vCPUs (Intel Xeon).", "Our DFT code, r²SCAN DFPT Γ-point phonons, permittivity and Born charges with their ground state (12 atoms, 5×5×5 k-mesh, further k-points of its own for the field's response): 29 s on 16 vCPUs (Intel Xeon).", "Our DFT code, r²SCAN DFPT Γ-point phonons with their ground state (12 atoms, 7×7×7 k-mesh): 37 s on 16 vCPUs (Intel Xeon).", "pydefect, finite-size charge corrections, 11 runs: 2 to 5 s each on 4 vCPUs (AMD EPYC), summing to 30 s.", "Its runs, timed or not, include those on the perfect crystal, and any on an element, but not those behind its hull of competing phases."]}}